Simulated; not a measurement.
{"formula": "MgSnSb", "space_group": "Cm", "property": "optical response and colour of a metal", "method": {"name": "r²SCAN+rVV10", "program": "dft", "known_error": "In our tests on 21 metals, its reflectance near 633 nm missed the measured one by 4 percentage points in the median, but by 19 to 28 in copper, TiN and AuAl₂, and in an earlier test by 38 in VN."}, "notes": ["The spectrum is that of independent particles, without local fields or spin–orbit coupling. The free electrons' damping isn't calculated, but taken as 0.1 eV. The transitions between bands are smeared by 0.1 eV, and their lifetimes, which would smooth peaks and dips, are left out.", "A reflectance is a flat surface's at normal incidence, and the colour is that of its mirror reflection in daylight. They and ε are means over polarisations. The film is free-standing and has that mean ε, and the sunlight is AM1.5G. The sphere is far smaller than the wavelength, and a value for a range is a mean over photon energy."], "caution": "The crystal's structure or ground state is in some doubt; see the notes after the results.", "values": {"unscreened_plasma_energy_of_free_electrons_eV": null, "polarisation_of_plasmon_and_onset": "none, as they are those of the mean ε", "lowest_plasmon_eV": null, "interband_onset_eV": null, "reflectance_percent": {"450 nm": 47, "550 nm": 39, "633 nm": 38, "650 nm": 39}, "permittivity_at_633_nm": {"ε1": 15, "ε2": 10}, "interband_ε2": {"0.5 eV": 6.8, "0.75 eV": 5.1, "1 eV": 4.9, "1.25 eV": 4.0, "1.5 eV": 6.9, "2 eV": 10, "3 eV": 20, "5 eV": 7.3}, "colour_CIELAB": {"L*": 69, "a*": 2, "b*": -8, "C*": 8}, "sunlight_absorbed_by_an_opaque_piece_percent": 60, "daylight_through_a_10_nm_film_percent": 31, "width_of_hyperbolic_range_eV": 0.0, "absorption_of_a_small_sphere_in_water_um2_per_um3": {"400 to 700 nm": 6.6, "700 to 1350 nm": 2.5}, "mean_interband_ε2_from_800_to_2500_nm": 5.2}, "structure": {"cell": {"a": 8.033, "b": 4.873, "c": 9.88, "beta": 98.04}, "sites": [["Mg", "2a", 0, 0, 0], ["Mg", "2a", 0.4587, 0, 0.7641], ["Sn", "2a", 0.4612, 0, 0.3377], ["Sn", "2a", 0.8148, 0, 0.4288], ["Sb", "2a", 0.3523, 0, 0.0537], ["Sb", "2a", 0.7936, 0, 0.7127]], "relaxed_in": "r²SCAN+rVV10", "starting_structure": "a calculated one from the Alexandria database"}, "ground_state": {"method": "r²SCAN+rVV10", "program": "dft", "energy_above_hull_meV_per_atom": 77, "magnetic_order": "none"}, "notes_on_the_results": {"notes": ["In this method it is a semimetal, whose few free carriers depend on how the Fermi level is smeared. Their plasma energy comes out about 0.6 eV (0.8 along b, 0.6 at 12° from a and 0.4 at 20° from c), which is too rough to count as a value, and the plasmon gets none either.", "Up to 8 eV, the mean ε₂ of the transitions between bands has a local peak of 20 at 2.9 eV. It is already over 1 at 0.3 eV, the lowest energy that is looked at, so no onset is given.", "At 633 nm, by axis, ε is 9.4 + 6.6i at 5° from a, 12 + 7.1i along b and 23 + 17i nearly perpendicular to the ab plane. Depending on the polarisation, the reflectance runs from 32 to 49%, a contrast of 17 points.", "The absorption of a small sphere of it in water has no strong, clear peak between 0.5 and 5 eV, but rises to 69 μm² per μm³ by 5 eV. The sphere's plasmon needs ε₁ near −3.5 and a small ε₂.", "From 2.95 eV to 4.03 eV, ε₁ is negative for one polarisation and positive for another. But to count as hyperbolic it has to be larger in size than ε₂ in both, and no such range is 0.05 eV wide. Within that stretch it comes nearest at 3.73 eV, where ε is −7.8 + 16i nearly perpendicular to the ab plane and 8.0 + 17i at 3° from a.", "The remaining notes are on the crystal's structure and ground state.", "The crystal's relaxation began in space group P1 with 6 atoms in the primitive cell, and ended within 0.03 Å of the higher symmetry of space group Cm.", "The ground state's bands, in r²SCAN+rVV10, touch or overlap only slightly, and that functional can close a real gap."]}, "run_times": {"this_property": ["r²SCAN+rVV10 single point with independent-particle optics (6 atoms, 360 k-points, 180-point k-mesh for the optics, 92 bands, k·p interpolation between the k-points): 38 s on 16 vCPUs (AMD EPYC)."]}}